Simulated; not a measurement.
{"formula": "Ca2Bi3", "space_group": "Immm", "property": "plasma frequency and Fermi velocity", "method": {"name": "r²SCAN+rVV10", "program": "The DFT code and BoltzTraP2 26.3.1", "known_error": "In our tests on 28 metals, its plasma frequencies missed the measured ones by 13% in the median and were mostly too high, most of all in the magnets Fe and FeSn, at 1.7 and 2.6 times the measured."}, "notes": ["BoltzTraP2 interpolated the bands from 578 irreducible k-points. The sums over the Fermi surface are at 300 K, without spin–orbit coupling. The plasma frequency is Drude's, unscreened. All electrons are taken to have one mean free path λ, which isn't calculated. Correlations that make electrons heavier are left out."], "structure": {"cell": {"a": 4.352, "b": 8.044, "c": 9.088}, "sites": [["Ca", "4i", 0, 0, 0.2745], ["Bi", "2b", 0, 0.5, 0.5], ["Bi", "4g", 0, 0.2997, 0]], "relaxed_in": "r²SCAN+rVV10", "starting_structure": "a calculated one from the Alexandria database"}, "values": {"plasma_frequency_eV": 4.94, "rms_fermi_velocity_1e5_m_per_s": 7.94, "resistivity_times_mean_free_path_1e-16_ohm_m2": 19.0, "lowest_plasma_frequency_eV": 1.36, "highest_plasma_frequency_eV": 7.6, "resistivity_times_mean_free_path_along_best_axis_1e-16_ohm_m2": 8.64, "resistivity_times_mean_free_path_along_worst_axis_1e-16_ohm_m2": 116}, "ground_state": {"method": "r²SCAN+rVV10", "program": "dft", "energy_above_hull_meV_per_atom": 25, "magnetic_order": "none"}, "notes_on_the_results": {"notes": ["The plasma frequency is 7.60 eV along b, 3.68 along a and 1.36 along c, with a root mean square of 4.94. On their own k-mesh, these sums have 0.47 states per eV and atom at the Fermi level.", "The resistivity times λ is 8.64 × 10⁻¹⁶ Ω m² along b, 30.0 along a and 116 along c, with a harmonic mean of 19.0.", "The remaining notes are on the crystal's structure and ground state.", "Another structure of this formula, one built by analogy in space group Pnna, lies 18 meV per atom below the crystal."]}, "run_times": {"this_property": ["r²SCAN+rVV10 single point with band energies (5 atoms, 320 k-points, bands at 98 k-points): 11 s on 4 vCPUs (AMD EPYC).", "r²SCAN+rVV10 single point with band energies, 4 runs (5 atoms, 320 k-points): from 7 s (bands at 218 k-points) to 20 s (bands at 320 k-points) on 16 vCPUs, summing to 56 s.", "BoltzTraP2, band interpolation and Boltzmann transport, 3 runs (5 atoms, 4 bands): from 10 s (578 irreducible k-points) to 11 s (218 irreducible k-points) on 4 vCPUs (AMD EPYC), summing to 32 s.", "Together these used 18 vCPU-minutes."]}}